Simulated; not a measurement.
{"material": "amorphous Zr₀.₆Al₀.₄O₁.₁N₀.₄₇ on 4H-SiC", "family": "amorphous insulators on GaN and silicon carbide", "design": {"channel": "4H-SiC", "host": "Zr", "guest": "Al", "share": 0.4, "nitrogen": 0.3}, "what": "one periodic stack of amorphous Zr₀.₆Al₀.₄O₁.₁N₀.₄₇ and 4H-SiC(0001), with two interfaces", "formula": "Al16Zr24C120H24N22O51Si120", "method": "Quenched from the melt with the learned potential PET-MAD, and partly relaxed in r²SCAN with the channel's inner planes held. The barriers use this stack's line-up, HSE06 edges for the channel, and dielectric-dependent PBE0 edges for the vibrating glass. The channel is two mirrored halves, whose backs are capped with hydrogen and face each other across a gap.", "check_against_measurements": {"summary": "Barriers for holes were compared with 18 photoemission values from three groups, mostly of simple oxides on GaN. A change of insulator within one group's values was 0.63 eV off, against 1.03 eV for predicting no change, but among the metal oxides alone it was hardly better than predicting no change. Barriers for electrons failed the same check (1.6 eV off, no better than no change), and oxynitrides, the interface's own dipole and the other properties are unchecked.", "properties": {"barrier for holes": {"bar": "missed, with an error in a change of 0.63 eV, where 0.5 was allowed and predicting no change gives 1.03", "least_change_taken_as_resolved": "0.65 eV"}}, "failed": {"barrier for electrons": "an error in a change of 1.63 eV, against a bar of 0.50 and 1.60 for predicting no change"}}, "known_limit": "Against 12 measured cases on GaN and SiC, ten of this method's conduction edges were within about 0.8 eV, as often high as low. MgO's was about 3 eV too low, and that of an oxide of Al and Ti 1.5 eV too high. So a change in the barrier for electrons between insulators was no better than predicting none.", "caveats": ["By our own rule, a cell is partly crystallised if its cations' strongest Bragg peak is over half a perfect crystal's. Glassy ones have 0.15 to 0.4 of it, and some lie between.", "The hybrid's gaps of these glasses can miss those of real films by about 2 eV either way. Silica's is 9.9 eV against a measured 8.9 (Afanas'ev and Stesmans, 2000), and MgO's barriers on GaN are 2.3 eV for holes and 0.1 for electrons, against a measured 1.2 and 2.8 (Supardan and colleagues, 2019)."], "quench_ps": 13.8, "partly_crystallised": false, "strongest_bragg_peak_of_the_cations": 0.31, "barriers_ev": {"electrons": -0.26, "holes": 1.194}, "r2scan_gap_at_one_k_point_ev": 2.597, "largest_force_left_ev_angstrom": 0.46, "structure_from_learned_potential": {"lattice_angstrom": [[9.228, 5.328, 0.0], [-9.228, 5.328, 0.0], [0.0, 0.0, 43.658]], "sites_fractional": [["Si", 0.9993, 0.5027, 0.6275], ["Si", 0.1675, 0.8333, 0.6272], ["Si", 0.0002, 0.0044, 0.6283], ["Si", 0.1665, 0.334, 0.6295], ["Si", 0.3303, 0.6641, 0.6281], ["Si", 0.3339, 0.1692, 0.627], ["Si", 0.5021, 0.5017, 0.6277], ["Si", 0.6684, 0.8331, 0.6293], ["Si", 0.4979, 0.997, 0.6282], ["Si", 0.6643, 0.333, 0.6266], ["Si", 0.8349, 0.669, 0.6309], ["Si", 0.8324, 0.1693, 0.6277], ["C", 0.1661, 0.6673, 0.613], ["C", 0.3327, 0.0008, 0.6134], ["C", 0.1661, 0.1684, 0.6136], ["C", 0.3325, 0.4996, 0.6141], ["C", 0.4995, 0.8304, 0.6142], ["C", 0.4992, 0.3342, 0.6127], ["C", 0.6692, 0.6679, 0.6142], ["C", 0.8335, 0.002, 0.6141], ["C", 0.6647, 0.1649, 0.6135], ["C", 0.8331, 0.5019, 0.6138], ["C", 0.0015, 0.8369, 0.6146], ["C", 0.0007, 0.3358, 0.6138], ["Si", 0.1665, 0.6667, 0.5699], ["Si", 0.333, 0.0001, 0.5701], ["Si", 0.1662, 0.167, 0.5702], ["Si", 0.333, 0.5, 0.5705], ["Si", 0.5, 0.8324, 0.5706], ["Si", 0.4998, 0.3336, 0.5698], ["Si", 0.6673, 0.6669, 0.5708], ["Si", 0.8333, 0.0002, 0.5704], ["Si", 0.6663, 0.166, 0.5702], ["Si", 0.8333, 0.5008, 0.5704], ["Si", 0.0, 0.8341, 0.5706], ["Si", 0.0003, 0.3339, 0.5704], ["C", 0.1667, 0.5, 0.5557], ["C", 0.3333, 0.8333, 0.5557], ["C", 0.1667, 1.0, 0.5557], ["C", 0.3333, 0.3333, 0.5557], ["C", 0.5, 0.6667, 0.5557], ["C", 0.5, 0.1667, 0.5557], ["C", 0.6667, 0.5, 0.5557], ["C", 0.8333, 0.8333, 0.5557], ["C", 0.6667, 1.0, 0.5557], ["C", 0.8333, 0.3333, 0.5557], ["C", 0.0, 0.6667, 0.5557], ["C", 0.0, 0.1667, 0.5557], ["Si", 0.1667, 0.5, 0.5124], ["Si", 0.3333, 0.8333, 0.5124], ["Si", 0.1667, 1.0, 0.5124], ["Si", 0.3333, 0.3333, 0.5124], ["Si", 0.5, 0.6667, 0.5124], ["Si", 0.5, 0.1667, 0.5124], ["Si", 0.6667, 0.5, 0.5124], ["Si", 0.8333, 0.8333, 0.5124], ["Si", 0.6667, 1.0, 0.5124], ["Si", 0.8333, 0.3333, 0.5124], ["Si", 0.0, 0.6667, 0.5124], ["Si", 0.0, 0.1667, 0.5124], ["C", 0.1667, 0.6667, 0.4979], ["C", 0.3333, 0.0, 0.4979], ["C", 0.1667, 0.1667, 0.4979], ["C", 0.3333, 0.5, 0.4979], ["C", 0.5, 0.8333, 0.4979], ["C", 0.5, 0.3333, 0.4979], ["C", 0.6667, 0.6667, 0.4979], ["C", 0.8333, 0.0, 0.4979], ["C", 0.6667, 0.1667, 0.4979], ["C", 0.8333, 0.5, 0.4979], ["C", 0.0, 0.8333, 0.4979], ["C", 0.0, 0.3333, 0.4979], ["Si", 0.1667, 0.6667, 0.4547], ["Si", 0.3333, 0.0, 0.4547], ["Si", 0.1667, 0.1667, 0.4547], ["Si", 0.3333, 0.5, 0.4547], ["Si", 0.5, 0.8333, 0.4547], ["Si", 0.5, 0.3333, 0.4547], ["Si", 0.6667, 0.6667, 0.4547], ["Si", 0.8333, 0.0, 0.4547], ["Si", 0.6667, 0.1667, 0.4547], ["Si", 0.8333, 0.5, 0.4547], ["Si", 0.0, 0.8333, 0.4547], ["Si", 0.0, 0.3333, 0.4547], ["C", 1.0, 0.5, 0.4404], ["C", 0.1667, 0.8333, 0.4404], ["C", 0.0, 0.0, 0.4404], ["C", 0.1667, 0.3333, 0.4404], ["C", 0.3333, 0.6667, 0.4404], ["C", 0.3333, 0.1667, 0.4404], ["C", 0.5, 0.5, 0.4404], ["C", 0.6667, 0.8333, 0.4404], ["C", 0.5, 1.0, 0.4404], ["C", 0.6667, 0.3333, 0.4404], ["C", 0.8333, 0.6667, 0.4404], ["C", 0.8333, 0.1667, 0.4404], ["Si", 1.0, 0.5, 0.397], ["Si", 0.1667, 0.8333, 0.397], ["Si", 0.0, 0.0, 0.397], ["Si", 0.1667, 0.3333, 0.397], ["Si", 0.3333, 0.6667, 0.397], ["Si", 0.3333, 0.1667, 0.397], ["Si", 0.5, 0.5, 0.397], ["Si", 0.6667, 0.8333, 0.397], ["Si", 0.5, 1.0, 0.397], ["Si", 0.6667, 0.3333, 0.397], ["Si", 0.8333, 0.6667, 0.397], ["Si", 0.8333, 0.1667, 0.397], ["C", 0.1667, 0.6667, 0.3826], ["C", 0.3333, 0.0, 0.3826], ["C", 0.1667, 0.1667, 0.3826], ["C", 0.3333, 0.5, 0.3826], ["C", 0.5, 0.8333, 0.3826], ["C", 0.5, 0.3333, 0.3826], ["C", 0.6667, 0.6667, 0.3826], ["C", 0.8333, 0.0, 0.3826], ["C", 0.6667, 0.1667, 0.3826], ["C", 0.8333, 0.5, 0.3826], ["C", 0.0, 0.8333, 0.3826], ["C", 0.0, 0.3333, 0.3826], ["H", 0.1667, 0.6667, 0.3581], ["H", 0.3333, 0.0, 0.3581], ["H", 0.1667, 0.1667, 0.3581], ["H", 0.3333, 0.5, 0.3581], ["H", 0.5, 0.8333, 0.3581], ["H", 0.5, 0.3333, 0.3581], ["H", 0.6667, 0.6667, 0.3581], ["H", 0.8333, 0.0, 0.3581], ["H", 0.6667, 0.1667, 0.3581], ["H", 0.8333, 0.5, 0.3581], ["H", 0.0, 0.8333, 0.3581], ["H", 0.0, 0.3333, 0.3581], ["Si", 0.0013, 0.5003, 0.9999], ["Si", 0.1721, 0.835, 0.9984], ["Si", 0.0025, 0.0029, 0.0006], ["Si", 0.1663, 0.3327, 0.0007], ["Si", 0.333, 0.665, 0.9986], ["Si", 0.3328, 0.1721, 0.9989], ["Si", 0.5005, 0.5066, 0.0001], ["Si", 0.6688, 0.8378, 0.9972], ["Si", 0.4997, 0.0054, 0.0003], ["Si", 0.6726, 0.3416, 0.9995], ["Si", 0.8361, 0.67, 0.0004], ["Si", 0.8307, 0.1671, 0.0006], ["C", 0.169, 0.6677, 0.0137], ["C", 0.3338, 0.0048, 0.0136], ["C", 0.1685, 0.169, 0.015], ["C", 0.3326, 0.5011, 0.0144], ["C", 0.4997, 0.8355, 0.0124], ["C", 0.5019, 0.3381, 0.0131], ["C", 0.668, 0.6718, 0.0136], ["C", 0.8332, 0.0011, 0.0139], ["C", 0.666, 0.1705, 0.0144], ["C", 0.8363, 0.5034, 0.015], ["C", 0.0047, 0.836, 0.0136], ["C", 0.9993, 0.3326, 0.0143], ["Si", 0.1672, 0.667, 0.0572], ["Si", 0.3332, 0.0009, 0.0574], ["Si", 0.1672, 0.1671, 0.0579], ["Si", 0.3331, 0.5003, 0.0577], ["Si", 0.4999, 0.8335, 0.0569], ["Si", 0.5003, 0.3342, 0.0572], ["Si", 0.6669, 0.6678, 0.0573], ["Si", 0.8329, 0.9997, 0.0574], ["Si", 0.6664, 0.1674, 0.0577], ["Si", 0.8338, 0.5004, 0.0578], ["Si", 0.0012, 0.8336, 0.0573], ["Si", 0.9998, 0.3331, 0.0577], ["C", 0.1667, 0.5, 0.072], ["C", 0.3333, 0.8333, 0.072], ["C", 0.1667, 1.0, 0.072], ["C", 0.3333, 0.3333, 0.072], ["C", 0.5, 0.6667, 0.072], ["C", 0.5, 0.1667, 0.072], ["C", 0.6667, 0.5, 0.072], ["C", 0.8333, 0.8333, 0.072], ["C", 0.6667, 1.0, 0.072], ["C", 0.8333, 0.3333, 0.072], ["C", 0.0, 0.6667, 0.072], ["C", 0.0, 0.1667, 0.072], ["Si", 0.1667, 0.5, 0.1153], ["Si", 0.3333, 0.8333, 0.1153], ["Si", 0.1667, 1.0, 0.1153], ["Si", 0.3333, 0.3333, 0.1153], ["Si", 0.5, 0.6667, 0.1153], ["Si", 0.5, 0.1667, 0.1153], ["Si", 0.6667, 0.5, 0.1153], ["Si", 0.8333, 0.8333, 0.1153], ["Si", 0.6667, 1.0, 0.1153], ["Si", 0.8333, 0.3333, 0.1153], ["Si", 0.0, 0.6667, 0.1153], ["Si", 0.0, 0.1667, 0.1153], ["C", 0.1667, 0.6667, 0.1298], ["C", 0.3333, 0.0, 0.1298], ["C", 0.1667, 0.1667, 0.1298], ["C", 0.3333, 0.5, 0.1298], ["C", 0.5, 0.8333, 0.1298], ["C", 0.5, 0.3333, 0.1298], ["C", 0.6667, 0.6667, 0.1298], ["C", 0.8333, 0.0, 0.1298], ["C", 0.6667, 0.1667, 0.1298], ["C", 0.8333, 0.5, 0.1298], ["C", 0.0, 0.8333, 0.1298], ["C", 0.0, 0.3333, 0.1298], ["Si", 0.1667, 0.6667, 0.173], ["Si", 0.3333, 0.0, 0.173], ["Si", 0.1667, 0.1667, 0.173], ["Si", 0.3333, 0.5, 0.173], ["Si", 0.5, 0.8333, 0.173], ["Si", 0.5, 0.3333, 0.173], ["Si", 0.6667, 0.6667, 0.173], ["Si", 0.8333, 0.0, 0.173], ["Si", 0.6667, 0.1667, 0.173], ["Si", 0.8333, 0.5, 0.173], ["Si", 0.0, 0.8333, 0.173], ["Si", 0.0, 0.3333, 0.173], ["C", 1.0, 0.5, 0.1873], ["C", 0.1667, 0.8333, 0.1873], ["C", 0.0, 0.0, 0.1873], ["C", 0.1667, 0.3333, 0.1873], ["C", 0.3333, 0.6667, 0.1873], ["C", 0.3333, 0.1667, 0.1873], ["C", 0.5, 0.5, 0.1873], ["C", 0.6667, 0.8333, 0.1873], ["C", 0.5, 1.0, 0.1873], ["C", 0.6667, 0.3333, 0.1873], ["C", 0.8333, 0.6667, 0.1873], ["C", 0.8333, 0.1667, 0.1873], ["Si", 1.0, 0.5, 0.2307], ["Si", 0.1667, 0.8333, 0.2307], ["Si", 0.0, 0.0, 0.2307], ["Si", 0.1667, 0.3333, 0.2307], ["Si", 0.3333, 0.6667, 0.2307], ["Si", 0.3333, 0.1667, 0.2307], ["Si", 0.5, 0.5, 0.2307], ["Si", 0.6667, 0.8333, 0.2307], ["Si", 0.5, 1.0, 0.2307], ["Si", 0.6667, 0.3333, 0.2307], ["Si", 0.8333, 0.6667, 0.2307], ["Si", 0.8333, 0.1667, 0.2307], ["C", 0.1667, 0.6667, 0.2451], ["C", 0.3333, 0.0, 0.2451], ["C", 0.1667, 0.1667, 0.2451], ["C", 0.3333, 0.5, 0.2451], ["C", 0.5, 0.8333, 0.2451], ["C", 0.5, 0.3333, 0.2451], ["C", 0.6667, 0.6667, 0.2451], ["C", 0.8333, 0.0, 0.2451], ["C", 0.6667, 0.1667, 0.2451], ["C", 0.8333, 0.5, 0.2451], ["C", 0.0, 0.8333, 0.2451], ["C", 0.0, 0.3333, 0.2451], ["H", 0.1667, 0.6667, 0.2696], ["H", 0.3333, 0.0, 0.2696], ["H", 0.1667, 0.1667, 0.2696], ["H", 0.3333, 0.5, 0.2696], ["H", 0.5, 0.8333, 0.2696], ["H", 0.5, 0.3333, 0.2696], ["H", 0.6667, 0.6667, 0.2696], ["H", 0.8333, 0.0, 0.2696], ["H", 0.6667, 0.1667, 0.2696], ["H", 0.8333, 0.5, 0.2696], ["H", 0.0, 0.8333, 0.2696], ["H", 0.0, 0.3333, 0.2696], ["O", 0.3341, 0.6508, 0.9602], ["N", 0.8365, 0.3564, 0.8369], ["Zr", 0.9612, 0.5524, 0.8623], ["Al", 0.3748, 0.8558, 0.7508], ["N", 0.82, 0.626, 0.8452], ["N", 0.6683, 0.7556, 0.8113], ["Zr", 0.9201, 0.2311, 0.8165], ["Zr", 0.8114, 0.3531, 0.6942], ["Zr", 0.3432, 0.9699, 0.8091], ["Al", 0.1644, 0.497, 0.6931], ["Al", 0.7537, 0.6642, 0.8821], ["O", 0.1755, 0.5502, 0.8459], ["Zr", 0.7172, 0.8709, 0.7714], ["O", 0.1756, 0.5205, 0.7766], ["O", 0.9129, 0.882, 0.7851], ["N", 0.6668, 0.8426, 0.9572], ["N", 0.0801, 0.2972, 0.9027], ["N", 0.0638, 0.2264, 0.7739], ["O", 0.9087, 0.0234, 0.9118], ["O", 0.9274, 0.7205, 0.9004], ["O", 0.2188, 0.0461, 0.796], ["Zr", 0.149, 0.475, 0.9318], ["O", 0.3266, 0.1732, 0.6647], ["O", 0.4847, 0.1051, 0.8465], ["Al", 0.461, 0.6667, 0.7329], ["Al", 0.9733, 0.1209, 0.8765], ["Al", 0.7792, 0.0147, 0.9365], ["O", 0.273, 0.9183, 0.9017], ["O", 0.6334, 0.5462, 0.9108], ["N", 0.1252, 0.051, 0.8839], ["O", 0.5966, 0.386, 0.8003], ["N", 0.8824, 0.0286, 0.7251], ["O", 0.1649, 0.3293, 0.9626], ["Zr", 0.3555, 0.3534, 0.695], ["Zr", 0.5119, 0.3561, 0.9342], ["Al", 0.9836, 0.178, 0.6882], ["O", 0.4945, 0.4914, 0.6649], ["O", 0.3074, 0.6587, 0.6662], ["N", 0.4091, 0.4661, 0.7797], ["Zr", 0.4746, 0.1508, 0.7349], ["Zr", 0.8123, 0.8189, 0.6992], ["Al", 0.7799, 0.4296, 0.8046], ["N", 0.4278, 0.8181, 0.8366], ["O", 0.6859, 0.8363, 0.6663], ["O", 0.6634, 0.3273, 0.6637], ["O", 0.0103, 0.017, 0.9637], ["O", 0.4181, 0.533, 0.8387], ["N", 0.855, 0.6851, 0.6694], ["Zr", 0.037, 0.5841, 0.7564], ["Zr", 0.6397, 0.8646, 0.8468], ["O", 0.4788, 0.9771, 0.6648], ["O", 0.8183, 0.4108, 0.8951], ["Zr", 0.2937, 0.7361, 0.8761], ["N", 0.163, 0.3314, 0.6695], ["N", 0.7973, 0.0817, 0.8534], ["O", 0.7026, 0.0966, 0.9116], ["O", 0.0035, 0.0214, 0.6677], ["Zr", 0.8831, 0.5483, 0.9348], ["Zr", 0.0881, 0.0507, 0.7622], ["O", 0.8809, 0.3764, 0.7778], ["Al", 0.2273, 0.3968, 0.7596], ["N", 0.0047, 0.4951, 0.9608], ["N", 0.3076, 0.49, 0.7215], ["N", 0.0123, 0.8423, 0.7193], ["Zr", 0.3463, 0.6288, 0.8083], ["Zr", 0.1733, 0.9984, 0.6954], ["Al", 0.6469, 0.1759, 0.9407], ["O", 0.8406, 0.6655, 0.9634], ["O", 0.0024, 0.5106, 0.666], ["O", 0.7647, 0.0693, 0.7876], ["Zr", 0.127, 0.1533, 0.9296], ["Zr", 0.5257, 0.6852, 0.9288], ["O", 0.8774, 0.5313, 0.7212], ["O", 0.4987, 0.0193, 0.9611], ["O", 0.3297, 0.1876, 0.9607], ["O", 0.3355, 0.303, 0.9051], ["Al", 0.0932, 0.8669, 0.8866], ["N", 0.4662, 0.0367, 0.7716], ["N", 0.9966, 0.3442, 0.7146], ["O", 0.1748, 0.8257, 0.6662], ["O", 0.3303, 0.5653, 0.8989], ["O", 0.363, 0.2817, 0.8457], ["O", 0.1986, 0.8386, 0.9613], ["O", 0.0786, 0.2413, 0.8431], ["O", 0.1365, 0.783, 0.8547], ["Al", 0.3478, 0.8296, 0.6864], ["O", 0.4957, 0.5164, 0.9619], ["O", 0.3324, 0.9545, 0.7157], ["N", 0.2544, 0.1619, 0.7272], ["O", 0.2161, 0.7789, 0.7761], ["O", 0.8425, 0.5997, 0.7827], ["Al", 0.9989, 0.6802, 0.6936], ["O", 0.4655, 0.7612, 0.7699], ["Zr", 0.6916, 0.2069, 0.8729], ["Zr", 0.359, 0.1418, 0.8784], ["Al", 0.8305, 0.7264, 0.8105], ["O", 0.6862, 0.2019, 0.7257], ["O", 0.4408, 0.8238, 0.913], ["Al", 0.4519, 0.407, 0.8165], ["O", 0.805, 0.1562, 0.9629], ["O", 0.8429, 0.1833, 0.6656], ["O", 0.6603, 0.767, 0.8845], ["O", 0.5386, 0.3699, 0.7263], ["O", 0.4459, 0.8092, 0.7172], ["O", 0.1497, 0.654, 0.7142], ["N", 0.5354, 0.2072, 0.9069], ["Al", 0.3483, 0.8911, 0.9369], ["Zr", 0.8766, 0.1975, 0.7469], ["N", 0.6518, 0.7026, 0.7361], ["Zr", 0.2558, 0.3851, 0.8693], ["Zr", 0.6102, 0.5132, 0.7592], ["N", 0.6815, 0.3475, 0.9595], ["O", 0.095, 0.6034, 0.9033]]}, "structure_after_r2scan": {"lattice_angstrom": [[9.228, 5.328, 0.0], [-9.228, 5.328, 0.0], [0.0, 0.0, 43.658]], "sites_fractional": [["Si", 0.9985, 0.4995, 0.6276], ["Si", 0.1677, 0.8305, 0.6273], ["Si", 0.9993, 0.0031, 0.6283], ["Si", 0.1685, 0.3339, 0.6284], ["Si", 0.3301, 0.6622, 0.628], ["Si", 0.3328, 0.1663, 0.6269], ["Si", 0.5017, 0.4997, 0.6278], ["Si", 0.6676, 0.8308, 0.6292], ["Si", 0.498, 0.9953, 0.6281], ["Si", 0.6641, 0.3311, 0.6267], ["Si", 0.8348, 0.6662, 0.631], ["Si", 0.8309, 0.1668, 0.6266], ["C", 0.1653, 0.6647, 0.6131], ["C", 0.3327, 0.9987, 0.6135], ["C", 0.1657, 0.1664, 0.6134], ["C", 0.334, 0.4994, 0.6137], ["C", 0.4994, 0.829, 0.6142], ["C", 0.4989, 0.3322, 0.613], ["C", 0.6688, 0.6658, 0.6143], ["C", 0.8325, 0.9997, 0.6139], ["C", 0.6638, 0.1635, 0.6133], ["C", 0.8328, 0.4997, 0.6139], ["C", 0.0014, 0.8354, 0.6151], ["C", 0.0005, 0.3338, 0.6135], ["Si", 0.1663, 0.6662, 0.5699], ["Si", 0.333, 0.9997, 0.5701], ["Si", 0.1661, 0.1664, 0.5701], ["Si", 0.3334, 0.5001, 0.5703], ["Si", 0.5, 0.832, 0.5706], ["Si", 0.4998, 0.3332, 0.5699], ["Si", 0.6672, 0.6663, 0.5708], ["Si", 0.8332, 0.9997, 0.5703], ["Si", 0.6659, 0.1657, 0.57], ["Si", 0.8332, 0.5004, 0.5705], ["Si", 0.0002, 0.834, 0.5708], ["Si", 0.0003, 0.3338, 0.5702], ["C", 0.1667, 0.5, 0.5557], ["C", 0.3333, 0.8333, 0.5557], ["C", 0.1667, 1.0, 0.5557], ["C", 0.3333, 0.3333, 0.5557], ["C", 0.5, 0.6667, 0.5557], ["C", 0.5, 0.1667, 0.5557], ["C", 0.6667, 0.5, 0.5557], ["C", 0.8333, 0.8333, 0.5557], ["C", 0.6667, 1.0, 0.5557], ["C", 0.8333, 0.3333, 0.5557], ["C", 0.0, 0.6667, 0.5557], ["C", 0.0, 0.1667, 0.5557], ["Si", 0.1667, 0.5, 0.5124], ["Si", 0.3333, 0.8333, 0.5124], ["Si", 0.1667, 1.0, 0.5124], ["Si", 0.3333, 0.3333, 0.5124], ["Si", 0.5, 0.6667, 0.5124], ["Si", 0.5, 0.1667, 0.5124], ["Si", 0.6667, 0.5, 0.5124], ["Si", 0.8333, 0.8333, 0.5124], ["Si", 0.6667, 1.0, 0.5124], ["Si", 0.8333, 0.3333, 0.5124], ["Si", 0.0, 0.6667, 0.5124], ["Si", 0.0, 0.1667, 0.5124], ["C", 0.1667, 0.6667, 0.4979], ["C", 0.3333, 0.0, 0.4979], ["C", 0.1667, 0.1667, 0.4979], ["C", 0.3333, 0.5, 0.4979], ["C", 0.5, 0.8333, 0.4979], ["C", 0.5, 0.3333, 0.4979], ["C", 0.6667, 0.6667, 0.4979], ["C", 0.8333, 0.0, 0.4979], ["C", 0.6667, 0.1667, 0.4979], ["C", 0.8333, 0.5, 0.4979], ["C", 0.0, 0.8333, 0.4979], ["C", 0.0, 0.3333, 0.4979], ["Si", 0.1667, 0.6667, 0.4547], ["Si", 0.3333, 0.0, 0.4547], ["Si", 0.1667, 0.1667, 0.4547], ["Si", 0.3333, 0.5, 0.4547], ["Si", 0.5, 0.8333, 0.4547], ["Si", 0.5, 0.3333, 0.4547], ["Si", 0.6667, 0.6667, 0.4547], ["Si", 0.8333, 0.0, 0.4547], ["Si", 0.6667, 0.1667, 0.4547], ["Si", 0.8333, 0.5, 0.4547], ["Si", 0.0, 0.8333, 0.4547], ["Si", 0.0, 0.3333, 0.4547], ["C", 1.0, 0.5, 0.4404], ["C", 0.1667, 0.8333, 0.4404], ["C", 0.0, 0.0, 0.4404], ["C", 0.1667, 0.3333, 0.4404], ["C", 0.3333, 0.6667, 0.4404], ["C", 0.3333, 0.1667, 0.4404], ["C", 0.5, 0.5, 0.4404], ["C", 0.6667, 0.8333, 0.4404], ["C", 0.5, 1.0, 0.4404], ["C", 0.6667, 0.3333, 0.4404], ["C", 0.8333, 0.6667, 0.4404], ["C", 0.8333, 0.1667, 0.4404], ["Si", 1.0, 0.5, 0.397], ["Si", 0.1667, 0.8333, 0.397], ["Si", 0.0, 0.0, 0.397], ["Si", 0.1667, 0.3333, 0.397], ["Si", 0.3333, 0.6667, 0.397], ["Si", 0.3333, 0.1667, 0.397], ["Si", 0.5, 0.5, 0.397], ["Si", 0.6667, 0.8333, 0.397], ["Si", 0.5, 1.0, 0.397], ["Si", 0.6667, 0.3333, 0.397], ["Si", 0.8333, 0.6667, 0.397], ["Si", 0.8333, 0.1667, 0.397], ["C", 0.1667, 0.6667, 0.3826], ["C", 0.3333, 0.0, 0.3826], ["C", 0.1667, 0.1667, 0.3826], ["C", 0.3333, 0.5, 0.3826], ["C", 0.5, 0.8333, 0.3826], ["C", 0.5, 0.3333, 0.3826], ["C", 0.6667, 0.6667, 0.3826], ["C", 0.8333, 0.0, 0.3826], ["C", 0.6667, 0.1667, 0.3826], ["C", 0.8333, 0.5, 0.3826], ["C", 0.0, 0.8333, 0.3826], ["C", 0.0, 0.3333, 0.3826], ["H", 0.1667, 0.6667, 0.3581], ["H", 0.3333, 0.0, 0.3581], ["H", 0.1667, 0.1667, 0.3581], ["H", 0.3333, 0.5, 0.3581], ["H", 0.5, 0.8333, 0.3581], ["H", 0.5, 0.3333, 0.3581], ["H", 0.6667, 0.6667, 0.3581], ["H", 0.8333, 0.0, 0.3581], ["H", 0.6667, 0.1667, 0.3581], ["H", 0.8333, 0.5, 0.3581], ["H", 0.0, 0.8333, 0.3581], ["H", 0.0, 0.3333, 0.3581], ["Si", 0.0017, 0.4979, 0.9997], ["Si", 0.1714, 0.8336, 0.9982], ["Si", 0.9977, 0.0024, 0.0006], ["Si", 0.1666, 0.3313, 0.0008], ["Si", 0.3322, 0.6672, 0.999], ["Si", 0.3308, 0.1672, 0.9991], ["Si", 0.4998, 0.5039, 0.9995], ["Si", 0.6682, 0.8337, 0.9978], ["Si", 0.4996, 0.0016, 0.0004], ["Si", 0.6717, 0.3368, 0.9993], ["Si", 0.8355, 0.6665, 0.9999], ["Si", 0.8299, 0.1644, 0.0016], ["C", 0.1674, 0.6665, 0.0141], ["C", 0.3338, 0.0024, 0.0138], ["C", 0.1667, 0.1662, 0.0148], ["C", 0.3331, 0.5015, 0.0138], ["C", 0.5, 0.8336, 0.013], ["C", 0.5006, 0.3354, 0.0126], ["C", 0.6676, 0.6676, 0.0135], ["C", 0.8307, 0.9984, 0.015], ["C", 0.665, 0.1677, 0.0147], ["C", 0.8358, 0.5006, 0.0147], ["C", 0.0032, 0.8357, 0.0127], ["C", 0.9994, 0.3307, 0.0145], ["Si", 0.1667, 0.6666, 0.0573], ["Si", 0.3331, 0.0004, 0.0573], ["Si", 0.1667, 0.1664, 0.0578], ["Si", 0.3332, 0.5006, 0.0575], ["Si", 0.5, 0.8332, 0.0571], ["Si", 0.5002, 0.3338, 0.057], ["Si", 0.6667, 0.667, 0.0572], ["Si", 0.8323, 0.9991, 0.0578], ["Si", 0.6659, 0.1669, 0.0578], ["Si", 0.8337, 0.4999, 0.0576], ["Si", 0.001, 0.8335, 0.0569], ["Si", 0.9998, 0.3328, 0.0577], ["C", 0.1667, 0.5, 0.072], ["C", 0.3333, 0.8333, 0.072], ["C", 0.1667, 1.0, 0.072], ["C", 0.3333, 0.3333, 0.072], ["C", 0.5, 0.6667, 0.072], ["C", 0.5, 0.1667, 0.072], ["C", 0.6667, 0.5, 0.072], ["C", 0.8333, 0.8333, 0.072], ["C", 0.6667, 1.0, 0.072], ["C", 0.8333, 0.3333, 0.072], ["C", 0.0, 0.6667, 0.072], ["C", 0.0, 0.1667, 0.072], ["Si", 0.1667, 0.5, 0.1153], ["Si", 0.3333, 0.8333, 0.1153], ["Si", 0.1667, 1.0, 0.1153], ["Si", 0.3333, 0.3333, 0.1153], ["Si", 0.5, 0.6667, 0.1153], ["Si", 0.5, 0.1667, 0.1153], ["Si", 0.6667, 0.5, 0.1153], ["Si", 0.8333, 0.8333, 0.1153], ["Si", 0.6667, 1.0, 0.1153], ["Si", 0.8333, 0.3333, 0.1153], ["Si", 0.0, 0.6667, 0.1153], ["Si", 0.0, 0.1667, 0.1153], ["C", 0.1667, 0.6667, 0.1298], ["C", 0.3333, 0.0, 0.1298], ["C", 0.1667, 0.1667, 0.1298], ["C", 0.3333, 0.5, 0.1298], ["C", 0.5, 0.8333, 0.1298], ["C", 0.5, 0.3333, 0.1298], ["C", 0.6667, 0.6667, 0.1298], ["C", 0.8333, 0.0, 0.1298], ["C", 0.6667, 0.1667, 0.1298], ["C", 0.8333, 0.5, 0.1298], ["C", 0.0, 0.8333, 0.1298], ["C", 0.0, 0.3333, 0.1298], ["Si", 0.1667, 0.6667, 0.173], ["Si", 0.3333, 0.0, 0.173], ["Si", 0.1667, 0.1667, 0.173], ["Si", 0.3333, 0.5, 0.173], ["Si", 0.5, 0.8333, 0.173], ["Si", 0.5, 0.3333, 0.173], ["Si", 0.6667, 0.6667, 0.173], ["Si", 0.8333, 0.0, 0.173], ["Si", 0.6667, 0.1667, 0.173], ["Si", 0.8333, 0.5, 0.173], ["Si", 0.0, 0.8333, 0.173], ["Si", 0.0, 0.3333, 0.173], ["C", 1.0, 0.5, 0.1873], ["C", 0.1667, 0.8333, 0.1873], ["C", 0.0, 0.0, 0.1873], ["C", 0.1667, 0.3333, 0.1873], ["C", 0.3333, 0.6667, 0.1873], ["C", 0.3333, 0.1667, 0.1873], ["C", 0.5, 0.5, 0.1873], ["C", 0.6667, 0.8333, 0.1873], ["C", 0.5, 1.0, 0.1873], ["C", 0.6667, 0.3333, 0.1873], ["C", 0.8333, 0.6667, 0.1873], ["C", 0.8333, 0.1667, 0.1873], ["Si", 1.0, 0.5, 0.2307], ["Si", 0.1667, 0.8333, 0.2307], ["Si", 0.0, 0.0, 0.2307], ["Si", 0.1667, 0.3333, 0.2307], ["Si", 0.3333, 0.6667, 0.2307], ["Si", 0.3333, 0.1667, 0.2307], ["Si", 0.5, 0.5, 0.2307], ["Si", 0.6667, 0.8333, 0.2307], ["Si", 0.5, 1.0, 0.2307], ["Si", 0.6667, 0.3333, 0.2307], ["Si", 0.8333, 0.6667, 0.2307], ["Si", 0.8333, 0.1667, 0.2307], ["C", 0.1667, 0.6667, 0.2451], ["C", 0.3333, 0.0, 0.2451], ["C", 0.1667, 0.1667, 0.2451], ["C", 0.3333, 0.5, 0.2451], ["C", 0.5, 0.8333, 0.2451], ["C", 0.5, 0.3333, 0.2451], ["C", 0.6667, 0.6667, 0.2451], ["C", 0.8333, 0.0, 0.2451], ["C", 0.6667, 0.1667, 0.2451], ["C", 0.8333, 0.5, 0.2451], ["C", 0.0, 0.8333, 0.2451], ["C", 0.0, 0.3333, 0.2451], ["H", 0.1667, 0.6667, 0.2696], ["H", 0.3333, 0.0, 0.2696], ["H", 0.1667, 0.1667, 0.2696], ["H", 0.3333, 0.5, 0.2696], ["H", 0.5, 0.8333, 0.2696], ["H", 0.5, 0.3333, 0.2696], ["H", 0.6667, 0.6667, 0.2696], ["H", 0.8333, 0.0, 0.2696], ["H", 0.6667, 0.1667, 0.2696], ["H", 0.8333, 0.5, 0.2696], ["H", 0.0, 0.8333, 0.2696], ["H", 0.0, 0.3333, 0.2696], ["O", 0.3349, 0.6725, 0.9599], ["N", 0.8368, 0.3406, 0.8368], ["Zr", 0.9658, 0.5362, 0.862], ["Al", 0.3696, 0.8386, 0.7509], ["N", 0.8238, 0.6076, 0.8445], ["N", 0.6648, 0.7348, 0.8112], ["Zr", 0.9169, 0.2144, 0.8157], ["Zr", 0.8059, 0.3394, 0.6944], ["Zr", 0.3362, 0.9503, 0.8093], ["Al", 0.1639, 0.4903, 0.693], ["Al", 0.7596, 0.6445, 0.8813], ["O", 0.1829, 0.5272, 0.8462], ["Zr", 0.7156, 0.8564, 0.7703], ["O", 0.1752, 0.5045, 0.7771], ["O", 0.9096, 0.8633, 0.7857], ["N", 0.6712, 0.8332, 0.958], ["N", 0.0774, 0.2829, 0.9034], ["N", 0.0582, 0.2096, 0.7735], ["O", 0.9091, 0.0055, 0.9097], ["O", 0.9312, 0.6979, 0.9], ["O", 0.2111, 0.0248, 0.7963], ["Zr", 0.1505, 0.4623, 0.9317], ["O", 0.3234, 0.1672, 0.6648], ["O", 0.4809, 0.0827, 0.8467], ["Al", 0.4567, 0.6534, 0.7321], ["Al", 0.9481, 0.123, 0.8786], ["Al", 0.8048, 0.0089, 0.9402], ["O", 0.283, 0.8805, 0.9038], ["O", 0.643, 0.5293, 0.911], ["N", 0.1459, 0.0239, 0.8916], ["O", 0.5929, 0.3655, 0.8005], ["N", 0.8586, 0.99, 0.7314], ["O", 0.1716, 0.3298, 0.963], ["Zr", 0.3576, 0.346, 0.6947], ["Zr", 0.5087, 0.341, 0.9347], ["Al", 0.9926, 0.1874, 0.684], ["O", 0.4942, 0.4882, 0.6652], ["O", 0.308, 0.6552, 0.6661], ["N", 0.4044, 0.4441, 0.7802], ["Zr", 0.4695, 0.1357, 0.7358], ["Zr", 0.8031, 0.8047, 0.6991], ["Al", 0.7775, 0.4121, 0.8047], ["N", 0.43, 0.7954, 0.8362], ["O", 0.6837, 0.8311, 0.6664], ["O", 0.6639, 0.3251, 0.6639], ["O", 0.9858, 0.0219, 0.9635], ["O", 0.4219, 0.5095, 0.8395], ["N", 0.8553, 0.6791, 0.6697], ["Zr", 0.0346, 0.5682, 0.7571], ["Zr", 0.6393, 0.845, 0.8462], ["O", 0.4817, 0.9761, 0.6648], ["O", 0.8216, 0.3975, 0.8948], ["Zr", 0.3036, 0.7192, 0.8767], ["N", 0.1688, 0.3342, 0.6682], ["N", 0.7868, 0.0684, 0.8528], ["O", 0.7256, 0.0984, 0.9123], ["O", 0.0003, 0.0225, 0.6682], ["Zr", 0.8752, 0.5309, 0.9352], ["Zr", 0.0795, 0.0297, 0.762], ["O", 0.8792, 0.3598, 0.7778], ["Al", 0.224, 0.3794, 0.7596], ["N", 0.0071, 0.4902, 0.9605], ["N", 0.3023, 0.4763, 0.7216], ["N", 0.0097, 0.8334, 0.7192], ["Zr", 0.3516, 0.6066, 0.8084], ["Zr", 0.1698, 0.9884, 0.6952], ["Al", 0.649, 0.1603, 0.9408], ["O", 0.8395, 0.6565, 0.9629], ["O", 0.0006, 0.5037, 0.6664], ["O", 0.7597, 0.0533, 0.7876], ["Zr", 0.1308, 0.137, 0.9287], ["Zr", 0.5452, 0.6804, 0.9271], ["O", 0.8755, 0.5175, 0.7214], ["O", 0.5005, 0.0046, 0.9613], ["O", 0.324, 0.1778, 0.961], ["O", 0.3381, 0.2918, 0.9046], ["Al", 0.1068, 0.8389, 0.8899], ["N", 0.4611, 0.0181, 0.772], ["N", 0.9909, 0.3224, 0.7133], ["O", 0.177, 0.8202, 0.6663], ["O", 0.3335, 0.5468, 0.9004], ["O", 0.3496, 0.2539, 0.8455], ["O", 0.2006, 0.8361, 0.9616], ["O", 0.0667, 0.2169, 0.8453], ["O", 0.1454, 0.7668, 0.855], ["Al", 0.3524, 0.827, 0.6858], ["O", 0.4952, 0.5104, 0.9611], ["O", 0.3291, 0.9431, 0.7158], ["N", 0.2492, 0.1494, 0.7273], ["O", 0.2091, 0.762, 0.7758], ["O", 0.8381, 0.5804, 0.7824], ["Al", 0.9953, 0.6682, 0.6941], ["O", 0.4609, 0.7433, 0.7694], ["Zr", 0.691, 0.1922, 0.8733], ["Zr", 0.3618, 0.1245, 0.8788], ["Al", 0.8274, 0.7075, 0.8103], ["O", 0.6806, 0.1877, 0.7259], ["O", 0.4635, 0.8113, 0.9114], ["Al", 0.445, 0.3794, 0.8165], ["O", 0.8045, 0.1478, 0.9642], ["O", 0.8397, 0.1779, 0.6646], ["O", 0.6672, 0.747, 0.8835], ["O", 0.535, 0.356, 0.7264], ["O", 0.4427, 0.7974, 0.717], ["O", 0.1445, 0.6382, 0.715], ["N", 0.537, 0.1926, 0.9075], ["Al", 0.3523, 0.8493, 0.9403], ["Zr", 0.8702, 0.1765, 0.7467], ["N", 0.6441, 0.6818, 0.7357], ["Zr", 0.2524, 0.3686, 0.8688], ["Zr", 0.6074, 0.4979, 0.7595], ["N", 0.6804, 0.3347, 0.9594], ["O", 0.0998, 0.585, 0.9022]]}, "definitions": "The barrier for holes is the channel's valence edge less the insulator's, and that for electrons is the insulator's conduction edge less the channel's. By our own rule, the glass's valence edge passes over one filled level for every 20 anions, which in oxides usually puts it 0.2 to 0.7 eV under the highest, and with nitrogen can put it further. Its conduction edge passes over up to as many empty levels that are spread over fewer than ten atoms.", "run_times": ["r²SCAN and HSE06 on the channel's crystal (8 atoms): 8 s on 16 vCPUs (Intel Xeon).", "melt, quench and vibrations of the glass with PET-MAD, 6 runs (110 atoms): 2,442 to 2,514 s each on 4 vCPUs (AMD EPYC).", "r²SCAN relaxation of the glass in the DFT code, 6 runs (110 atoms): 165 to 437 s each on 16 vCPUs (AMD EPYC).", "levels of the glass in the DFT code, once with HSE06 and twice with dielectric-dependent PBE0, 6 runs (110 atoms): 210 to 384 s each on 16 vCPUs (AMD EPYC, Intel Xeon).", "melt and quench of the insulator on the channel with PET-MAD, 10 runs (281 atoms): 1,113 to 1,869 s each on 16 vCPUs (AMD EPYC).", "r²SCAN relaxation of the stack in the DFT code, 10 runs (377 atoms): 162 to 458 s each on 16 vCPUs (Intel Xeon)."]}